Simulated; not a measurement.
{"formula": "Sc3CoRu2", "space_group": "Cmmm", "property": "magnetic moments under pressure", "method": {"name": "r²SCAN, from cells of slightly less and more volume with the shape and atoms relaxed, at 0 K", "program": "dft", "known_error": "In our tests of r²SCAN on three strongly magnetic metals, the net moment's fall with pressure was within 12% of the measured one in two of them, but three times too small in YFe₂, and in 29 crystals whose d ln m/d ln V was 1 or more, another meta-GGA found no magnetic order in half, and typically differed by a factor of two in the rest."}, "notes": ["The remaining notes are on the crystal's structure and ground state.", "r²SCAN puts the magnetic metals Cr, Fe and Co too low in energy beside many of their compounds, so one that has been made can seem unstable, most of all where that element is among its competing phases.", "r²SCAN can give a metal moments that are too large, or that the real one lacks, and can choose the wrong order."], "structure": {"cell": {"a": 4.482, "b": 13.464, "c": 3.199}, "sites": [["Sc", "2a", 0, 0, 0], ["Sc", "4i", 0, 0.3334, 0], ["Co", "2c", 0.5, 0, 0.5], ["Ru", "4j", 0, 0.165, 0.5]], "relaxed_in": "r²SCAN", "starting_structure": "a calculated one from the Alexandria database"}, "values": {"log_moment_slope_with_log_volume": 2.01, "hydrostatic_bulk_modulus_GPa": 130}, "ground_state": {"method": "r²SCAN", "program": "dft", "energy_above_hull_meV_per_atom": 10, "magnetic_order": "antiferromagnetic"}, "notes_on_the_results": {"notes": ["With 2% less and more volume (steps of 0.02 in ln V), and the shape and atoms relaxed, in the same magnetic order, the pressure changes by +2.70 and −2.49 GPa, which is a bulk modulus of 130 GPa. Each 1% of volume changes a by 0.32%, b by 0.35% and c by 0.33%.", "The integral of the spin density's size, which is 0.43 μB per atom, changes by −4.12% when squeezed and by +3.92% when stretched, so d ln m/d ln V is 2.01."]}, "run_times": {"this_property": ["r²SCAN relaxation in a fixed cell, 6 runs (12 atoms, 468 k-points, spin-polarised): from 29 s (2 steps) to 42 s (3 steps) on 16 vCPUs, summing to 3.2 min."]}}